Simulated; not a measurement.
{"formula": "Ca4Au9Al13", "space_group": "P-6m2", "property": "electric field gradients and quadrupole couplings", "method": {"name": "r²SCAN", "program": "dft", "known_error": "These runs use's own PAW data, which differ from the ground state's."}, "notes": ["The gradients are for atoms at rest. Vzz is the tensor's principal value of largest size. A coupling is the size of eQVzz/h, for the isotope's tabulated quadrupole moment Q (Stone, IAEA, INDC(NDS)-0833, 2021). A site's number counts its element's sites in the structure's order.", "Spin–orbit coupling is left out, which can move the gradients at and beside Au. In our tests it moved some heavy elements' by next to nothing, and Bi's in Bi₂Se₃ by over half."], "caution": "Some of these results are doubtful; see the notes after them.", "structure": {"cell": {"a": 11.701, "c": 4.181}, "sites": [["Ca", "1a", 0, 0, 0], ["Ca", "3k", 0.4616, 0.5384, 0.5], ["Au", "3j", 0.2106, 0.7894, 0], ["Au", "3j", 0.5794, 0.4206, 0], ["Au", "3k", 0.8777, 0.1223, 0.5], ["Al", "1c", "1/3", "2/3", 0], ["Al", "3k", 0.1347, 0.8653, 0.5], ["Al", "3k", 0.7498, 0.2502, 0.5], ["Al", "6l", 0.3215, 0.0413, 0]], "relaxed_in": "r²SCAN", "starting_structure": "a guess, made by putting other elements into another crystal's structure, and relaxing or resizing it with learned potentials"}, "values": {"sites": {"Ca1": {"Vzz_1e21_V_per_m2": -2.26, "asymmetry": 0.0, "isotope": "43Ca", "quadrupole_coupling_size_MHz": 2.23, "highest_NQR_line_MHz": 0.479}, "Ca2": {"Vzz_1e21_V_per_m2": -1.22, "asymmetry": 0.72, "isotope": "43Ca", "quadrupole_coupling_size_MHz": 1.21, "highest_NQR_line_MHz": 0.244}, "Au1": {"Vzz_1e21_V_per_m2": -9.67, "asymmetry": 0.55, "Vzz_axis": "at right angles to c (towards a neighbouring Al)", "isotope": "197Au", "quadrupole_coupling_size_MHz": 128, "highest_NQR_line_MHz": 67.1}, "Au2": {"Vzz_1e21_V_per_m2": 8.14, "asymmetry": 0.6, "Vzz_axis": "at right angles to c", "isotope": "197Au", "quadrupole_coupling_size_MHz": 108, "highest_NQR_line_MHz": 57.0}, "Au3": {"Vzz_1e21_V_per_m2": -10.9, "asymmetry": 0.23, "Vzz_axis": "along c", "isotope": "197Au", "quadrupole_coupling_size_MHz": 144, "highest_NQR_line_MHz": 72.5}, "Al1": {"Vzz_1e21_V_per_m2": 5.58, "asymmetry": 0.0, "isotope": "27Al", "quadrupole_coupling_size_MHz": 19.8, "highest_NQR_line_MHz": 5.94}, "Al2": {"Vzz_1e21_V_per_m2": -0.64, "asymmetry": 0.75, "isotope": "27Al", "quadrupole_coupling_size_MHz": 2.28, "highest_NQR_line_MHz": 0.629}, "Al3": {"Vzz_1e21_V_per_m2": 0.57, "asymmetry": 0.5, "isotope": "27Al", "quadrupole_coupling_size_MHz": 2.0, "highest_NQR_line_MHz": 0.575}, "Al4": {"Vzz_1e21_V_per_m2": -1.12, "asymmetry": 0.15, "isotope": "27Al", "quadrupole_coupling_size_MHz": 3.97, "highest_NQR_line_MHz": 1.18}}}, "ground_state": {"method": "r²SCAN", "program": "dft", "energy_above_hull_meV_per_atom": 0, "magnetic_order": "none"}, "notes_on_the_results": {"notes": ["At Au1, a coarser mesh of k-points changes the gradient by 8%.", "At Au2, a coarser mesh of k-points changes the gradient by 11%.", "At Au3, a coarser mesh of k-points changes the gradient by 9%.", "By Löwdin's projections in the DFT code, Au1's d orbitals hold 9.55 electrons, and dxy + dx²−y² − (dxz + dyz)/2 − dz² is +0.02, with z along the axis of Vzz; Au2's d orbitals hold 9.58 electrons, and dxy + dx²−y² − (dxz + dyz)/2 − dz² is −0.06, with z along the axis of Vzz; Au3's d orbitals hold 9.53 electrons, and dxy + dx²−y² − (dxz + dyz)/2 − dz² is +0.01, with z along the axis of Vzz. These counts move charge from anions to cations, so they compare only between sites with like neighbours, and to about 0.03 electron. A positive imbalance makes Vzz more positive, but uneven p orbitals, which aren't counted, often outweigh it.", "The gradient at Au1, Au2 and Au3 is less sure than the known error says. Those of linear gold(I) were 11 to 38% too small, and those of square-planar gold(III) up to 1.9 mm/s off, most of all where the measured one is near zero.", "At Ca1, Ca2, Al1, Al2, Al3 and Al4, a coarser mesh of k-points may change the gradient by up to a quarter, or by 0.04 × 10²¹ V/m² where it is small."]}, "run_times": {"this_property": ["r²SCAN single point with electric field gradients (26 atoms, 300 k-points): 3.1 min on 4 vCPUs (Intel Xeon).", "r²SCAN single point with electric field gradients on a coarser k-mesh as a check (26 atoms, 160 k-points): 57 s on 4 vCPUs (Intel Xeon).", "r²SCAN single point (26 atoms, 300 k-points): 18 s on 16 vCPUs (AMD EPYC).", "Together these used 21 vCPU-minutes."]}}